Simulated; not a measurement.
{"material": "amorphous As₄₀Ge₂₀Te₄₀", "nominal_atomic_percent": {"As": 40.0, "Ge": 20.0, "Te": 40.0}, "how_its_cells_were_made": "A learned potential (a NEP) cooled 6 melts of about 100 atoms (starting temperature 1200 K) at 0.7 K/ps, under 0.3 GPa, and another, PET-MAD, annealed them. VASP, in r²SCAN+rVV10 without spin, then relaxed each glass's atoms and volume at 0 K. The melts were cooled under a load, which was chosen to bring six trial glasses near their measured densities. So fast a quench leaves more disorder than a real glass has, and the composition may really crystallise or unmix.", "cell": "Number 5 of 6. One cell's values scatter about the glass's.", "atoms_in_the_cell": {"As": 40, "Ge": 20, "Te": 40}, "structure": {"method": "A learned potential's quench, last relaxed in r²SCAN+rVV10 by our DFT code.", "cubic_cell_side_angstrom": 14.596, "positions_angstrom": {"As": [[8.49, 1.92, 4.68], [8.71, 11.75, 9.97], [9.98, 3.82, 2.25], [9.63, 9.55, 9.32], [5.19, 8.34, 1.44], [3.09, 1.19, 1.82], [13.68, 1.63, 7.34], [13.35, 8.81, 4.92], [8.32, 14.16, 3.89], [13.59, 9.12, 8.88], [7.25, 5.38, 3.68], [1.5, 7.92, 11.26], [0.23, 4.85, 8.98], [11.59, 14.51, 2.28], [2.3, 10.25, 10.83], [10.81, 2.06, 5.63], [5.27, 10.8, 1.56], [14.11, 8.43, 12.69], [1.39, 2.0, 8.3], [10.65, 12.85, 11.01], [5.19, 8.04, 11.14], [14.59, 14.06, 14.35], [8.81, 4.8, 8.06], [0.09, 10.99, 10.14], [6.86, 7.72, 13.0], [12.77, 2.1, 9.58], [12.77, 7.75, 10.73], [9.24, 14.49, 1.59], [13.75, 6.65, 6.03], [7.37, 13.11, 14.48], [6.19, 4.77, 1.52], [7.65, 11.52, 1.75], [3.94, 14.39, 14.57], [1.9, 14.29, 9.12], [12.4, 4.49, 9.24], [11.22, 10.68, 7.75], [7.96, 9.9, 12.56], [13.99, 10.86, 12.45], [10.68, 8.82, 11.43], [8.12, 2.95, 13.07]], "Ge": [[6.29, 6.1, 9.97], [6.76, 3.69, 7.27], [3.12, 9.65, 8.59], [0.46, 7.15, 8.12], [11.58, 2.19, 3.24], [14.23, 13.56, 10.1], [11.54, 10.95, 12.28], [0.69, 0.48, 1.9], [13.35, 3.36, 14.56], [8.75, 2.19, 0.83], [10.36, 2.64, 12.04], [2.81, 13.03, 7.18], [2.48, 3.53, 0.5], [3.24, 1.17, 12.65], [3.62, 8.17, 3.44], [7.01, 7.74, 2.93], [2.35, 14.34, 5.18], [9.32, 13.74, 12.91], [0.32, 6.77, 2.35], [8.85, 10.0, 0.29]], "Te": [[1.48, 4.51, 11.18], [2.1, 12.57, 14.32], [5.58, 10.44, 8.83], [6.35, 2.18, 1.89], [11.22, 11.06, 0.28], [10.72, 13.25, 4.47], [7.34, 9.53, 4.82], [10.89, 8.81, 5.93], [5.3, 3.73, 9.44], [9.04, 7.61, 1.27], [8.36, 6.06, 11.59], [3.1, 7.18, 7.89], [0.53, 5.45, 14.46], [9.21, 12.46, 7.46], [3.7, 5.2, 2.19], [14.13, 2.83, 2.67], [5.93, 11.5, 12.87], [2.63, 2.17, 6.01], [1.48, 9.07, 2.02], [10.45, 4.71, 5.96], [4.15, 0.05, 10.45], [7.44, 0.76, 11.84], [1.16, 5.69, 4.67], [5.31, 4.74, 5.33], [10.17, 1.63, 9.61], [4.26, 13.95, 3.51], [11.37, 0.76, 13.62], [0.65, 1.53, 12.71], [13.49, 13.62, 7.52], [3.43, 7.51, 12.98], [1.74, 10.75, 6.69], [5.43, 12.8, 7.36], [11.39, 5.12, 0.51], [4.24, 3.53, 13.11], [7.27, 1.18, 6.87], [7.43, 7.05, 7.77], [12.42, 7.39, 2.85], [0.18, 13.5, 3.93], [4.86, 10.68, 4.22], [11.98, 4.71, 11.87]]}}, "density": {"method": "The volume that VASP's r²SCAN+rVV10 gave after the learned potential's quench.", "known_error": "It was about 4% under the measured density in 32 chalcogenide glasses and films.", "g_per_cm3": 5.1}, "thermal_conductivity": {"method": "Calculated by the harmonic theory of Allen and Feldman, in r²SCAN+rVV10 without spin, by our plane-wave PAW DFT code. That relaxed the cell's atoms again at its volume, to 0.003 eV/Å, and found its force constants by perturbation theory, at 300 eV and Γ. They were interpolated to 4×4×4 wavevectors, with the long-ranged forces of the Born charges. A mode's diffusivity sums its couplings to the others by the heat flux, and we gave that sum's delta function a Gaussian's standard deviation of 0.37 meV, which is four spacings of the lower half of the modes. The modes have Bose–Einstein statistics, and the structure is frozen at every temperature. Anharmonicity, the long free paths of sound waves, any electrons' heat and a film's interfaces are left out.", "known_error": "It usually reads low, and it failed its check on changes. For about 35 chalcogenide glasses and films at room temperature, it gave a median of about 0.75 of the measured value, and 0.6 to 1.15 for eight in ten. Most bulk selenides read about 0.7, as did Ge₂Sb₂Te₅, the best-measured film, while one laboratory's films and two Te-rich glasses mostly read high. It followed the changes among bulk Ge–Ga–Se glasses, but among like tellurides it did worse than assuming none. Other temperatures are unchecked, and many such glasses soften or crystallise below 600 K.", "cautions": ["Some of these results are doubtful; see the notes after them."], "at_300_k_w_per_m_k": 0.134, "along_x_y_and_z_at_300_k_w_per_m_k": [0.128, 0.13, 0.144], "by_temperature_w_per_m_k": {"100 K": 0.124, "150 K": 0.13, "200 K": 0.132, "250 K": 0.133, "300 K": 0.134, "400 K": 0.135, "500 K": 0.135, "600 K": 0.135}, "notes_on_the_results": {"cautions": ["In this cell, some interpolated modes away from Γ are imaginary, and are left out."]}}, "dielectric_response": {"method": "Perturbation theory in r²SCAN+rVV10 by our DFT code, on one shifted k-point, with the ions' part from the harmonic modes at Γ. One soft mode can dominate that part in a cell.", "known_error": "These weren't checked against measurements, and defect levels in a quenched cell's gap can inflate them. In 99 chalcogenide cells the electronic constant was a median 6% above that of a method in VASP, and the static one 9%. In this cell, the program warned that the k-points may be too few for this response.", "electronic_dielectric_constant": 14.2, "static_dielectric_constant": 20.5, "mean_born_charges_e": {"As": 0.25, "Ge": 1.79, "Te": -1.14}}, "run_times": ["r²SCAN+rVV10 relaxation, perturbation theory with a field and Allen–Feldman sums in our DFT code (100 atoms): 1,023 s on 16 vCPUs (AMD EPYC)."]}